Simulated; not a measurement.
{"formula": "Ba2CrO4", "space_group": "P2_1/c", "property": "surface energy and band edges", "of": {"face": "(0 1 1)", "terminations": ["O, with O at 0.93 Å and O at 1.25 Å beneath it as cut", "O, with O at 0.93 Å and O at 1.25 Å beneath it as cut"]}, "method": {"name": "r²SCAN+U (U = 1 eV on Cr) on a slab", "program": "dft"}, "notes": ["The cut isn't flat, but goes round some atoms.", "The slab's two sides end in the same planes, but their atoms may lie differently, so its energy and stress are their means, and any pair of numbers has one for each.", "In the slab, the orbitals that have a U started from the crystal's own filling. The free atoms were slightly shaken. The outer ions' other fillings weren't searched, and one may lie lower.", "The slab is bare and stoichiometric. A learned potential (PET-OMat) chose its cut and starting positions, from which r²SCAN+U relaxed it.", "The remaining notes are on the crystal's structure and ground state.", "In our tests on oxides, the gap in r²SCAN with a U missed measured ones by 0.5 eV on average, and was about as often too wide as too narrow.", "r²SCAN+U can choose the wrong magnetic order, or give one to a crystal that really has none.", "With a U, an order of the d orbitals can distort a crystal far more than it really does."], "caution": "Some of these results are doubtful; see the notes after them.", "values": {"mean_surface_energy_J_per_m2": null, "ionisation_energy_eV": null, "electron_affinity_eV": null}, "structure": {"cell": {"a": 5.972, "b": 7.636, "c": 11.801, "beta": 117.61}, "sites": [["Ba", "4e", 0.0358, 0.0023, 0.3035], ["Ba", "4e", 0.3156, 0.1533, 0.0742], ["Cr", "4e", 0.3367, 0.7184, 0.0803], ["O", "4e", 0.1477, 0.678, 0.6404], ["O", "4e", 0.2198, 0.6847, 0.4246], ["O", "4e", 0.2992, 0.0089, 0.5758], ["O", "4e", 0.3451, 0.217, 0.8346]], "relaxed_in": "r²SCAN+U (U = 1 eV on Cr)", "starting_structure": "a measured one from the Crystallography Open Database", "slab": {"atoms": 56, "thickness_A": 12.3, "surface_cell": {"a": 5.97, "b": 12.96, "gamma": 87.8}}}, "ground_state": {"method": "r²SCAN+U", "program": "dft", "energy_above_hull_meV_per_atom": 0, "magnetic_order": "ferrimagnetic", "kind_of_order_is_decided_in_this_method": false}, "notes_on_the_results": {"notes": ["The slab, or the cell that it's set against, may not have kept the crystal's state of spins and orbitals. More than 3.5 Å below the face, neighbouring atoms move 1.7 Å against each other as the slab relaxes, so it may no longer be a piece of this crystal. So its figures are unreliable, and none is given as a value.", "The cut breaks 20.7 Ba–O (2.58 to 3.16 Å) bonds per nm², besides 2.6 Ba–O (3.55 Å) contacts, for the two new faces together.", "The remaining notes are on the crystal's structure and ground state.", "The crystal's relaxation began in space group Pna2_1 with 28 atoms in the primitive cell, and didn't keep that symmetry.", "The magnetic order is undecided, since the lowest states are too close to rank with confidence."], "on_the_method": {"known_error": "None applies, since it gives no value."}}, "run_times": {"this_property": ["The learned potential PET-OMat, first guess at the structure, which DFT may not use (28 atoms): 10 s on 4 vCPUs (Intel Xeon).", "The learned potential PET-OMat, screening and relaxations of candidate slabs, 4 runs: from 2.2 min (at most 96 atoms, 1 face) to 10 min (at most 96 atoms, 12 faces) on 16 vCPUs (AMD EPYC), summing to 19 min.", "r²SCAN+U relaxation in a fixed cell, 15 runs (spin-polarised): from 65 s (28 atoms, 9 k-points, cell with vacuum, 5 steps) to 7.2 min (56 atoms, 6 k-points, cell with vacuum, 26 steps) on 16 vCPUs (AMD EPYC), summing to 46 min.", "r²SCAN+U single point, 20 runs (spin-polarised): from 21 s (28 atoms, 6 k-points, cell with vacuum) to 5.1 min (84 atoms, 15 k-points, cell with vacuum) on 16 vCPUs (AMD EPYC), summing to 28 min.", "r²SCAN+U single point with band energies, 6 runs (spin-polarised): from 21 s (28 atoms, 18 k-points, bands at 1 k-point) to 9.2 min (84 atoms, 15 k-points, bands at 22 k-points, cell with vacuum) on 16 vCPUs (AMD EPYC), summing to 30 min.", "HSE06 single point with band energies (28 atoms, 18 k-points, bands at 4 k-points, spin-polarised): 1.9 min on 16 vCPUs (AMD EPYC).", "HSE06 single point, 2 runs (28 atoms, 6 k-points, spin-polarised, cell with vacuum): 16 to 35 min each on 16 vCPUs (AMD EPYC).", "HSE06 single point, unfinished, 3 runs (56 atoms, 6 k-points, spin-polarised, cell with vacuum): 5.0 h each on 16 vCPUs (AMD EPYC), summing to 15 h.", "Together these used 287 vCPU-hours.", "These runs were for 6 cuts of its faces together."]}}